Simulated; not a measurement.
{"formula": "Y5Pb3", "space_group": "P6_3/mcm", "property": "magnetic ground state among collinear orders", "method": {"name": "r²SCAN", "program": "dft", "known_error": "On metals with no moment on V to Ni or in an f shell in our tests, it told rightly whether a magnet has a net moment or is an antiferromagnet in 4 of 7, gave moments to 7 of 18 that have no magnetic order, and made weak magnets' moments several times too large. Its competing phases and elements may have used one too. Put on one zero, their energies agreed within 0.13 meV per atom in nine of ten, but about one magnetic run in fifty ended in another state."}, "notes": ["The moments are spins alone, and a site's is that within a sphere whose radius is about 0.4 of its atom's shortest bond.", "A label such as Y1 counts that element's sites, in the structure's order.", "The values with spin–orbit coupling rest on a further run, with no atom moved and the spins started along c. All the others leave it out.", "The polarisation is averaged over about 0.1 eV."], "caution": "Some of these results are doubtful; see the notes after them.", "structure": {"cell": {"a": 9.032, "c": 6.662}, "sites": [["Y", "4d", "1/3", "2/3", 0], ["Y", "6g", 0.239, 0, 0.25], ["Pb", "6g", 0.6066, 0, 0.25]], "relaxed_in": "r²SCAN", "starting_structure": "a calculated one from the Materials Project"}, "values": {"magnetic_order": "ferromagnetic", "kind_of_order_is_decided_in_this_method": false, "net_moment_μB_per_formula_unit": 0.4, "magnetisation_T": 0.02, "site_moments_μB": {"Y1": 0.05, "Y2": 0.04}, "spin_polarisation_at_fermi_level_percent": 2, "with_spin_orbit": {"net_spin_moment_μB_per_formula_unit": 0.64}, "without_it_on_the_same_k_points": {"net_spin_moment_μB_per_formula_unit": 0.62}, "list_of_orders": [{"order": "parallel spins", "energy_meV_per_magnetic_atom": -0.5}, {"order": "no moments", "energy_meV_per_magnetic_atom": 0}]}, "ground_state": {"method": "r²SCAN", "program": "dft", "energy_above_hull_meV_per_atom": 0}, "notes_on_the_results": {"notes": ["By their coarse meshes of k-points, the list's energies can be several meV off.", "The magnetic order is undecided, since the lowest states are too close to rank with confidence. One of them has no moments, and the values are for another. DFT often gives a metal weak moments that the real one lacks, so this one's may not be real.", "No state is clearly lower than this one, of those found from eight collinear starts. The list's distances and energies, per Y, are from rougher runs with fewer k-points, on the structure relaxed from parallel spins. With the full k-points, and relaxed only where that promised a gain, the best other state lies 0.2 meV per Y higher. One rougher run, whose opposed spins are slight within the atomic spheres, ended 0.1 meV per Y above parallel spins, and isn't counted among the other states.", "Its states at the Fermi level have no value with spin–orbit coupling, since the ground state and the further runs with it and without it don't all have the same net moment, which may or may not be the coupling's doing."]}}